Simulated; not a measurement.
{"film": "amorphous In–Zn oxide (In:Zn = 1:1)", "defect": "a doubly ionised oxygen vacancy", "series": "Oxygen vacancies in whole cells of amorphous In–Ga–Zn oxides, from film to film", "method": "Plane-wave PAW DFT in our DFT code, at the one k-point (¼, ¼, ¼) and at the film's own fixed lattice. r²SCAN found the structures, with the middle of a smooth cutoff at 330 eV in the searches and then at 540 eV. HSE06, DD-PBE0 and HISS are single points at those structures, at 510 eV. DD-PBE0 has 1/ε∞ = 0.248 of exact exchange, by the film's calculated ε∞, and HISS is a double range-separated hybrid. An even number of electrons was relaxed without spin, and then tested for a lower magnetic state in r²SCAN, but not in the hybrids. \"HSE06, relaxed\" has each structure converged again in HSE06. The search alone was at the k-point (½, ½, ½). A site is named by the metals about its O in the perfect film. A vacancy's site is the O's place that is left over when all O are matched to those by the least movement. The vacancy was relaxed at every O, and again with each near O halfway into it. Further starts came from a learned potential, which relaxed nine hard shakes at every O, and annealed the 16 lowest sites for 16 ps at up to 900 K. The neutral vacancy was relaxed at every O and about the lowest ionised forms, with metals drawn together, but had no anneal of its own, which may raise the level. A neutral form counts only if it keeps its electrons, though one that gives them to the conduction band may lie lower. A minimum or a hop wasn't kept if its atoms that move over 0.5 Å (16 or more, for a neutral form) form a chain across the cell, and so join their own images. A glass can relax for good when it's disturbed. So at low or limiting minima the defect was undone and the film relaxed, and any gain of over 0.05 eV was added back there, and at each minimum that is nearer to that film than to the first. That test can miss a gain, so a low site may still owe some of its depth to one. It can also find a gain that a form hadn't taken, which puts that form too high. A vacancy's O was put back in its own place and in other holes, 24 of them for the lowest sites. A minimum's chain across the cell was counted from the first film. But once the search had ended, up to two refused minima of charge +2 were tested further, if they lay over 0.05 eV under the lowest and had no chain as counted from a film that had relaxed for good. Each was kept if it stayed that low after more tests for a gain, and also after allowing for its change against plain vacancies in a cell four times as large. A gain that those tests found was also added back at any kept minimum that is nearer to its film than to every earlier one. The table's energies are r²SCAN single points at 540 eV on the search's structures. An O's lowest minimum may also be one that the search for hops came upon, and the low sites were searched hardest. The cell's lowest were relaxed again at 540 eV. A linear fit of ours, of the hybrids' energies to interatomic distances, then picked any further minima of charge +2 that a hybrid might put under the lowest, and up to three of those were converged too. One was passed over if it lay in another relaxed film, or if its own or a neighbour's undoing showed a gain in r²SCAN, or by that fit one of over half its depth in a hybrid. No value is the fit's. A formation energy has the Fermi level at the same method's conduction edge, with the atoms at rest, counts O from ½O₂ and H from ½H₂, and has Kumagai and Oba's correction for a charge's images, as the mean over the cell's converged structures at that charge. The level is the Fermi level at which the lowest forms that were found at the two charges tie, wherever they lie in the cell. It's counted from that edge, so one in the gap is negative. Lengths, charges and harmonic wavenumbers are r²SCAN's. In, Ga and Zn count as bonded to O within 2.65, 2.35 and 2.5 Å, and to H within 2.45, 2.2 and 2.25. A bond to O is broken or made if it passes that by 0.15 Å on both sides.", "film's_making": "The film is modelled by 7 cubic, periodic and stoichiometric cells of 162 atoms, with no surface and no hydrogen of their own. A learned potential cooled each from a melt, at 10 K/ps from 1,900 to 700 K, at no pressure. 5 more of this film's cells were dropped for beginning to crystallise. r²SCAN relaxed the cells to zero pressure, though a cube keeps a shear stress of about 1 GPa, and aged them: it put a vacancy (neutral, and +2) or a proton at each O, or a hydride beside each metal atom, relaxed, undid that and relaxed again, and kept any form that was over 0.04 eV lower with no O–O or metal–metal bond. A wider search can still find lower ones. A sputtered or ALD film isn't made so, and its structure may differ.", "known_errors": "In six cells of different compositions, r²SCAN's search for the ionised vacancy went on with more starts at every O, about 65% more hops and a longer anneal at 1,000 K, which lowered the lowest site in two, by 0.05 and 0.15 eV (2 and 10% of the long-range barrier). None of those cells was of lowered density. A minimum that is nearer to several relaxed films than to the first takes the greatest of their gains, which may be too much. At the search's own sites every method takes r²SCAN's gain, which the lowest has in about a third of the cells. Some of a site's depth in a hybrid may be a gain of the film's that r²SCAN lacks. The remaining tests were of defects at single sites in such films. Forms in five compositions were relaxed again in cells eight times as large, in r²SCAN at the lower cutoff and with no new search. Some bare vacancies then gave their electrons to the band, and fell by 0.4 to 1.5 eV (30% of r²SCAN's gap or more), so the small cell can hold forms that a film wouldn't. They were all three neutral ones whose filled level lay within 0.3 eV of the conduction edge, three of 13 from there to 0.7, and seven of nine at +1 within 0.6, but none of 13 deeper forms. With electrons kept at the defect, 39 levels moved by 0.05 eV (root mean square; 4% of that gap), and 81 formation energies by 0.06, but 20 others, in which more than five atoms move over 0.5 Å, by 0.18 (15%). At the same structures, 16 r²SCAN levels differed in VASP by 0.04 eV, and 40 formation energies by 0.07 (root mean squares; 3 and 5% of the gap). From each method's conduction edge, 29 levels lay on average 0.57 eV higher in r²SCAN than in the RPA with G₀W₀'s edge, and 0.40 higher in HSE06 (19 and 14% of G₀W₀'s gap). DD-PBE0's and HISS's differed from the RPA's by 2 and 5% of it (root mean squares), though their gaps are 17% wider.", "lab_check": "We found no measured thermodynamic level or formation energy of this defect in an amorphous film, so those and their trends with composition are unchecked. In crystalline ZnO, each method makes the vacancy deep, with no stable +1 charge, as is observed. Its filled level's depth there was 32% (1.0 eV) less than its absorption peak's energy in HSE06, which misses our bar of 0.8 eV, and 9 to 11% less in DD-PBE0 and HISS. With no bar set, 53 neutral vacancies' filled levels in amorphous InGaZnO₄ were compared with the mean optical depths of states in two sorts of transistor, which were put down to vacancies only by comparison with DFT. On average HSE06's were 17 and 31% too shallow, DD-PBE0's 36 and 13% too deep, and HISS's within 15%. HSE06's gap of amorphous InGaZnO₄ is 21% under measured ones, and DD-PBE0's and HISS's are 8 to 9% over.", "cell": {"name": "cell 1", "atoms": "In36 Zn36 O90", "side_Å": 12.82, "film's_density_g/cm³": 6.32, "defects_per_cm³": "5e+20"}, "table_in_r²SCAN": {"columns": "the O that was taken out and its metals; after a plain relaxation, the O whose place is vacant, the furthest move of an atom in Å and the energy; and the energy of the lowest minimum that was found with the first O's place vacant. Energies are in eV, over the table's lowest.", "rows": ["72 In3Zn 72 0.8 0.95 0.91", "73 InZn3 84 2.0 1.05 2.06", "74 In2Zn 74 0.8 1.58 1.17", "75 In2Zn 75 0.5 1.47 0.71", "76 In2Zn2 76 0.3 1.78 1.78", "77 Zn4 77 1.3 0.34 0.30", "78 In3Zn 78 0.7 1.84 1.83", "79 In2Zn2 79 1.0 1.36 1.31", "80 In2Zn 80 1.0 0.68 0.59", "81 In3Zn 81 0.6 1.61 1.50", "82 InZn2 156 2.8 1.06 1.61", "83 InZn3 83 0.7 2.21 2.21", "84 Zn3 84 0.7 1.10 0.76", "85 In3Zn 85 1.3 1.54 1.49", "86 InZn3 86 1.5 1.29 1.20", "87 In2Zn 87 1.0 1.01 1.01", "88 In3Zn 88 0.8 1.34 1.22", "89 In2Zn2 135 1.5 0.34 1.20", "90 In3Zn 90 0.6 1.59 1.43", "91 In2Zn 138 1.6 1.10 none", "92 In2Zn2 92 0.5 0.99 0.72", "93 In3Zn 93 1.2 1.28 1.28", "94 In2Zn2 94 0.6 1.05 1.05", "95 In2Zn2 95 0.6 2.14 1.86", "96 In2Zn2 96 1.1 0.58 0.58", "97 In2Zn 97 1.1 1.37 1.37", "98 In2Zn 98 0.5 1.78 1.76", "99 InZn3 99 0.7 2.65 2.65", "100 In3 100 0.9 0.92 0.81", "101 InZn2 101 0.9 1.79 1.79", "102 In3Zn 148 1.7 1.74 2.27", "103 In2Zn2 103 0.7 1.36 1.36", "104 In4 104 1.3 2.01 1.91", "105 In2Zn2 150 1.7 0.61 1.07", "106 In2Zn2 125 2.5 0.99 none", "107 In2Zn2 107 0.9 1.27 1.27", "108 In2Zn2 108 0.8 1.50 1.45", "109 Zn4 109 0.9 2.56 2.56", "110 In2Zn2 110 0.6 2.26 2.26", "111 In2Zn2 111 0.9 1.54 1.45", "112 In3Zn 112 0.7 1.87 1.55", "113 In4 113 0.8 1.37 1.34", "114 InZn3 114 0.7 1.13 0.99", "115 In3Zn 115 0.6 1.64 1.64", "116 In3Zn 159 2.5 0.60 none", "117 In3Zn 117 1.0 1.46 1.46", "118 In2Zn2 118 0.9 2.34 2.30", "119 In3Zn 119 0.6 1.70 1.70", "120 In2Zn2 120 0.9 1.31 1.02", "121 In3 121 0.4 1.51 1.51", "122 In2Zn2 122 0.8 1.50 1.50", "123 In3Zn 123 0.6 1.45 1.08", "124 In4 124 0.4 1.02 0.99", "125 In3Zn 125 1.0 0.83 0.61", "126 In3Zn 126 0.5 1.94 1.80", "127 In2Zn2 127 1.0 1.37 1.37", "128 In2Zn2 128 0.9 0.93 0.87", "129 In2Zn2 129 0.4 0.58 0.14", "130 In2Zn2 130 0.9 1.09 1.02", "131 InZn3 120 2.6 1.03 none", "132 Zn4 129 1.5 0.44 1.06", "133 In2Zn2 133 1.3 0.26 0.26", "134 InZn3 134 0.9 1.62 1.42", "135 In4 135 1.4 0.34 0.34", "136 Zn4 136 1.5 0.32 0.00", "137 InZn3 137 0.7 1.36 1.34", "138 InZn3 138 0.9 1.20 0.91", "139 In3 139 0.8 1.85 1.85", "140 InZn2 140 0.8 1.74 1.70", "141 In2Zn2 141 0.9 0.72 0.58", "142 In2Zn 142 1.5 0.64 0.64", "143 In2Zn2 143 0.8 2.11 2.10", "144 In2Zn 144 0.7 1.25 1.25", "145 In4 145 0.6 1.40 1.13", "146 In3 146 0.8 1.59 1.59", "147 In4 147 1.2 0.77 0.76", "148 In3Zn 148 0.7 0.97 0.97", "149 In3Zn 149 1.1 1.28 1.28", "150 In3Zn 150 1.1 0.61 0.60", "151 In3Zn 151 0.6 1.96 1.96", "152 In2Zn2 152 1.2 1.31 1.28", "153 InZn2 153 0.6 1.12 0.78", "154 In4 154 0.5 1.99 1.96", "155 In2Zn2 156 1.8 1.26 1.79", "156 In3Zn 156 0.5 1.11 0.97", "157 In2Zn2 157 1.2 1.45 1.45", "158 Zn4 158 1.4 2.02 2.02", "159 In3Zn 77 1.6 0.33 0.60", "160 In3Zn 160 1.6 0.63 0.63", "161 In2Zn3 161 0.9 1.31 0.99"], "after_a_plain_relaxation": {"mean_eV": 1.3, "standard_deviation_eV": 0.53, "mean_by_metals_eV": {"Zn4": "1.13 at 5 sites", "In2Zn": "1.21 at 9 sites", "In2Zn2": "1.26 at 27 sites", "In4": "1.27 at 7 sites", "In3Zn": "1.32 at 23 sites", "InZn2": "1.43 at 4 sites", "In3": "1.47 at 4 sites", "InZn3": "1.51 at 9 sites"}}}, "cell's_gap_eV": {"r²SCAN": 1.0, "HSE06": 2.09, "DD-PBE0": 2.76, "HISS": 2.97, "HSE06, relaxed": 2.17}, "lowest_at_charge_+2": [{"site": "O 136 (Zn4)", "its_metals_in_the_perfect_film_(and_how_many_O_each_has)": "Zn at 1.91 Å (4 O), Zn at 1.95 Å (4 O), Zn at 2.02 Å (4 O), Zn at 2.03 Å (4 O)", "film's_change": {"furthest_move": "O by 1.56 Å", "move_over_0.5_Å": "4 O, 3 In and 5 Zn", "bonds_broken": "5 In–O and 5 Zn–O", "bonds_made": "5 In–O and 5 Zn–O"}, "atoms_within_3.5_Å_xyz": "O -0.55 -0.04 -1.57; Zn 1.37 -0.10 -1.50; Zn -2.00 -0.81 -0.62; Zn -0.94 1.90 -1.03; O -1.94 1.68 0.57; O -0.66 -1.47 2.34; O 1.67 -2.12 0.92; O 2.79 0.51 -0.31; Zn 0.85 -0.48 2.76; O 0.58 2.73 1.96; O -2.44 -2.49 0.23", "formation_energy_eV": {"r²SCAN": 1.55, "HSE06": 1.7, "DD-PBE0": 2.3, "HISS": 2.76, "HSE06, relaxed": 1.76}, "notes": ["Here or in a minimum beside it the film itself has relaxed for good, for which 0.30 eV, from the search, was added to every method's energy."]}, {"site": "O 136 (Zn4)", "its_metals_in_the_perfect_film_(and_how_many_O_each_has)": "Zn at 1.91 Å (4 O), Zn at 1.95 Å (4 O), Zn at 2.02 Å (4 O), Zn at 2.03 Å (4 O)", "film's_change": {"furthest_move": "O by 1.55 Å", "move_over_0.5_Å": "2 O, 3 In and 4 Zn", "bonds_broken": "4 In–O and 5 Zn–O", "bonds_made": "4 In–O and 5 Zn–O"}, "atoms_within_3.5_Å_xyz": "O -0.55 -0.05 -1.59; Zn 1.37 -0.11 -1.51; Zn -1.99 -0.84 -0.64; Zn -0.94 1.88 -1.04; O -1.92 1.67 0.58; O 2.79 0.49 -0.31; O -0.65 -1.50 2.34; O 1.69 -2.13 0.93; Zn 0.86 -0.52 2.75; O 0.64 2.70 1.95; O -2.39 -2.52 0.21", "formation_energy_eV": {"r²SCAN": 1.55, "HSE06": 1.68, "DD-PBE0": 2.28, "HISS": 2.73, "HSE06, relaxed": 1.75}, "notes": ["Here or in a minimum beside it the film itself has relaxed for good, for which 0.30 eV, from the search, was added to every method's energy."]}, {"site": "O 136 (Zn4)", "its_metals_in_the_perfect_film_(and_how_many_O_each_has)": "Zn at 1.91 Å (4 O), Zn at 1.95 Å (4 O), Zn at 2.02 Å (4 O), Zn at 2.03 Å (4 O)", "film's_change": {"furthest_move": "O by 1.57 Å", "move_over_0.5_Å": "6 O, 3 In and 5 Zn", "bonds_broken": "7 In–O and 5 Zn–O", "bonds_made": "6 In–O and 6 Zn–O"}, "atoms_within_3.5_Å_xyz": "O -0.54 -0.01 -1.62; Zn 1.38 -0.11 -1.54; Zn -1.99 -0.74 -0.64; Zn -0.90 1.94 -1.07; O -1.90 1.66 0.52; O -0.64 -1.40 2.26; O 1.65 -2.12 0.85; Zn 0.86 -0.42 2.69; O 2.79 0.55 -0.36; O 0.56 2.79 1.93; O -2.43 -2.45 0.14; In -0.57 -3.21 1.25", "formation_energy_eV": {"r²SCAN": 1.61, "HSE06": 1.82, "DD-PBE0": 2.42, "HISS": 2.98, "HSE06, relaxed": 1.88}, "notes": ["Here or in a minimum beside it the film itself has relaxed for good, for which 0.30 eV, from the search, was added to every method's energy."]}, {"site": "O 129 (In2Zn2)", "its_metals_in_the_perfect_film_(and_how_many_O_each_has)": "Zn at 1.97 Å (4 O), Zn at 2.05 Å (5 O), In at 2.15 Å (6 O), In at 2.19 Å (6 O)", "film's_change": {"furthest_move": "In by 1.33 Å", "move_over_0.5_Å": "2 In, 4 O and 3 Zn", "bonds_broken": "2 In–O and 1 Zn–O", "bonds_made": "4 In–O and 3 Zn–O"}, "atoms_within_3.5_Å_xyz": "O 0.95 -0.56 1.45; In 2.20 0.55 0.23; Zn -0.43 1.10 -1.96; In -0.72 1.72 1.36; Zn 0.65 -2.28 0.75; O -2.31 0.47 0.88; O -0.86 -2.31 -0.54; O 1.44 1.56 -1.50; Zn -2.39 -1.30 -0.11; O 1.26 2.31 1.13; O -1.08 2.56 -0.84; O -0.66 -0.30 -3.18; Zn -0.70 -2.21 -2.48; O -0.76 0.57 3.27", "formation_energy_eV": {"r²SCAN": 1.68, "HSE06": 1.75, "DD-PBE0": 2.36, "HISS": 2.72, "HSE06, relaxed": 1.82}}], "lowest_at_charge_0,_from_203_starts": [{"site": "O 75 (In2Zn)", "trapped_electrons": {"of_the_highest_filled_level": "In with 3 O has 29% (and gains 0.82 e), In with 5 O has 9% (and gains 0.26 e)", "closest_of_those_metals": "In–In at 2.97 Å, against 3.55 in the perfect film"}, "film's_change": {"furthest_move": "In by 0.39 Å"}, "atoms_within_3.5_Å_xyz": "In 1.37 0.86 0.49; In 0.43 -0.74 -1.82; O -1.32 -1.74 -1.02; Zn -1.67 1.71 0.45; O -0.07 2.25 1.35; Zn -2.78 -0.78 -0.24; O -2.45 -0.01 1.56; Zn -0.17 -3.01 0.03; Zn -1.06 -0.45 2.84; O -2.82 1.04 -0.96; O 1.73 2.51 -0.94; O -0.52 0.62 -3.17; O 1.22 -2.69 -1.47; O 2.49 -0.18 -2.21; O 0.93 -0.34 3.24", "formation_energy_eV": {"r²SCAN": 2.58, "HSE06": 2.34, "DD-PBE0": 2.35, "HISS": 2.72, "HSE06, relaxed": 2.34}}, {"site": "O 75 (In2Zn)", "trapped_electrons": {"of_the_highest_filled_level": "In with 3 O has 29% (and gains 0.82 e), In with 5 O has 9% (and gains 0.27 e)", "closest_of_those_metals": "In–In at 2.96 Å, against 3.55 in the perfect film"}, "film's_change": {"furthest_move": "O by 0.55 Å", "move_over_0.5_Å": "1 O", "bonds_broken": "1 In–O"}, "atoms_within_3.5_Å_xyz": "In 1.38 0.85 0.50; In 0.45 -0.75 -1.82; O -1.30 -1.76 -1.03; Zn -1.66 1.71 0.46; O -0.06 2.23 1.36; Zn -2.75 -0.77 -0.28; O -2.42 -0.02 1.55; Zn -0.16 -3.02 0.04; Zn -1.07 -0.46 2.86; O -2.82 1.05 -0.95; O 1.74 2.50 -0.94; O -0.50 0.62 -3.15; O 1.23 -2.71 -1.48; O 2.51 -0.20 -2.21; O 0.93 -0.34 3.26", "formation_energy_eV": {"r²SCAN": 2.58, "HSE06": 2.35, "DD-PBE0": 2.36, "HISS": 2.72, "HSE06, relaxed": 2.35}}], "level_(+2/0)_from_the_conduction_edge_eV": {"r²SCAN": 0.52, "HSE06": 0.33, "DD-PBE0": 0.03, "HISS": 0.0, "HSE06, relaxed": 0.3}, "methods_agree_on_its_sign": false, "notes": ["The defect was undone at 34 minima of charge +2, and gains of up to 0.30 eV were added back at 20 of all 474."], "run_times": ["rough r²SCAN relaxations of a search, in our DFT code, 98 runs (161 to 162 atoms): 8 to 75 s each on one H200.", "rough r²SCAN relaxations of a search, in our DFT code, 12 runs (161 atoms): 24 to 45 s each on one H100.", "relaxations with a learned potential, and not DFT, 2 runs (161 atoms): 53 to 63 s each on one shared H100.", "anneals by molecular dynamics, and relaxations with a learned potential, and not DFT, 2 runs (161 atoms): 146 to 246 s each on one shared H100.", "r²SCAN single points at the search's sites, with the search for lower states, in our DFT code, 5 runs (161 atoms): 71 to 94 s each on one H200.", "r²SCAN single points at the search's sites, with the search for lower states, in our DFT code (161 atoms): 80 s on one H100.", "r²SCAN relaxation and single point, in our DFT code, 12 runs (161 to 162 atoms): 11 to 18 s each on one H200.", "single points in HSE06, DD-PBE0, HISS, with the search for lower states, in our DFT code, 19 runs (161 to 162 atoms): 35 to 75 s each on one H200.", "HSE06 relaxation and single point, in our DFT code, 12 runs (161 to 162 atoms): 19 to 30 s each on one H200.", "single points in HSE06, DD-PBE0, HISS, with the search for lower states, in our DFT code, 8 runs (161 atoms): 40 to 64 s each on one H100.", "single points in r²SCAN, HSE06, DD-PBE0, HISS, with the search for lower states, in our DFT code (162 atoms): 113 s on one H200.", "single points in HSE06, with the search for lower states, in our DFT code (162 atoms): 45 s on one H200.", "the whole cell's rough r²SCAN force constants, by finite differences, in our DFT code, 13 runs (161 atoms): 112 to 159 s each on one H200.", "r²SCAN saddle search and single point, in our DFT code, 8 runs (161 atoms): 14 to 19 s each on one H200.", "HSE06 saddle search and single point, in our DFT code, 7 runs (161 atoms): 27 to 38 s each on one H200.", "the whole cell's rough r²SCAN force constants, by finite differences, in our DFT code, 8 runs (161 atoms): 124 to 166 s each on one H100.", "the molecule O₂ in each method, in our DFT code (2 atoms): 44 s on one H200.", "r²SCAN saddle search and single point, in our DFT code, 7 runs (161 atoms): 173 to 420 s each on 8 vCPUs (AMD EPYC, AMD EPYC 9755, Intel Xeon).", "HSE06 saddle search and single point, in our DFT code, 7 runs (161 atoms): 30 to 45 s each on one H100."]}